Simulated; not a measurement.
{"formula": "Cs2RbMgI5", "space_group": "Immm", "property": "effective masses", "method": {"name": "r²SCAN+rVV10 without spin–orbit coupling or phonons, as the bare bands' conductivity masses, averaged over each edge's carriers at 300 K", "program": "The DFT code and BoltzTraP2 26.3.1", "known_error": "In our tests against HSE06 with spin–orbit coupling, r²SCAN's mean masses were 8% off for the electrons of 12 semiconductors and 13% off for the holes of nine, which were mostly too light."}, "notes": ["A carrier's mass is the harmonic mean over directions.", "The distance to the next band is the least at one k-point, among the states within 0.1 eV of the edge.", "Spin–orbit coupling on its heavy atoms can change the masses markedly.", "Values are capped at 50 mₑ. A heavier mass is only rough, and the interpolation's noise can make it far too light.", "Coordinates of k are in the reciprocal axes of the conventional cell.", "The remaining notes are on the crystal's structure and ground state.", "The gap of a halide in r²SCAN+rVV10 is typically 25 to 35% too narrow, by our tests.", "With spin–orbit coupling a gap in r²SCAN+rVV10 is usually too narrow, so it needn't be nearer the real one than the gap without."], "structure": {"cell": {"a": 5.655, "b": 8.423, "c": 17.878}, "sites": [["Cs", "4i", 0, 0, 0.2925], ["Rb", "2b", 0, 0.5, 0.5], ["Mg", "2d", 0.5, 0, 0.5], ["I", "2c", 0.5, 0.5, 0], ["I", "8l", 0, 0.2492, 0.116]], "relaxed_in": "r²SCAN+rVV10", "starting_structure": "a calculated one from the Alexandria database"}, "values": {"electron_mass_mₑ": 0.41, "electron_masses_by_direction_mₑ": {"along a": 0.34, "along b": 0.4, "along c": 0.56}, "electron_density_of_states_mass_mₑ": 0.4, "effective_density_of_conduction_states_at_300_K_per_cm3": 6.5e+18, "conduction_bottom_at": "Γ", "distance_to_the_next_conduction_band_eV": 0.39, "hole_mass_mₑ": 1.4, "hole_masses_by_direction_mₑ": {"along b": 0.47, "along a": 28, "along c": "over 50"}, "hole_density_of_states_mass_mₑ": 5.2, "effective_density_of_valence_states_at_300_K_per_cm3": 3e+20, "valence_top_at": "zone-boundary point k = (0, 0, 1)", "distance_to_the_next_valence_band_eV": 0.04}, "ground_state": {"method": "r²SCAN+rVV10", "program": "dft", "energy_above_hull_meV_per_atom": 60, "magnetic_order": "none"}, "notes_on_the_results": {"notes": ["The valence band comes within 0.02 eV of its top at Γ too.", "Holes, whose edge lies at the zone-boundary point k = (0, 0, 1): 0.47 mₑ along b, 27.8 along a and 100 along c, with a harmonic mean of 1.38. Their band comes within 0.02 eV of that edge at Γ, where the gap counts as direct. Their density-of-states mass, with all bands and valleys, is 5.23 mₑ. At the edge's own wavevector, the next band lies 0.14 eV lower. Among the states within 0.1 eV of the edge, that vertical distance falls to about 0.04 eV."]}, "run_times": {"this_property": ["r²SCAN+rVV10 single point with band energies, 2 runs (9 atoms, 24 k-points): 20 s (bands at 30 k-points) and 24 s (bands at 31 k-points) on 4 vCPUs (Intel Xeon).", "r²SCAN+rVV10 single point with band energies, 4 runs (9 atoms, 24 k-points): from 22 s (bands at 133 k-points) to 45 s (bands at 320 k-points) on 16 vCPUs (Intel Xeon), summing to 2.3 min.", "BoltzTraP2, band interpolation and Boltzmann transport (9 atoms, 6 bands, 416 irreducible k-points): 17 s on 4 vCPUs (AMD EPYC).", "Together these used 41 vCPU-minutes."]}}